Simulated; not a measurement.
{"formula": "C15H12N6OPbS2", "space_group": "P-1", "property": "relaxed structure and formation energy", "method": {"name": "r²SCAN+rVV10", "program": "dft", "known_error": "On molecular and organic crystals with hydrogen in our tests, none with a Hubbard U, it put 14 formation energies 0.1 eV per atom below their measured enthalpies, and made volumes 5% too small, on average. Its competing phases and elements may have used any of our builds. Put on one zero, their energies agreed within 0.13 meV per atom in nine of ten, but about one magnetic run in fifty ended in another state."}, "notes": ["The values with spin–orbit coupling rest on a further run, with no atom moved. All the others leave it out.", "The hull is built from a list of measured and predicted phases of these elements, in the same method. Most of those were relaxed by a learned potential and then loosely by DFT, which in a few left the potential's cell as it was.", "Without spin–orbit coupling, which lowers free atoms of Tl, Pb, Bi and Po, the cohesive energy is too high.", "The formation energy leaves out zero-point energy, which matters with so much hydrogen, and in our tests those of compounds rich in N–H bonds lay 0.06 to 0.19 eV per atom below their measured enthalpies.", "An organic compound can lie far above the hull and still keep, since its bonds change only over high barriers.", "The groups are judged by their atoms' distances, and leave out bonds to metals.", "A label such as C1 counts that element's sites, in the structure's order.", "The formation energy is relative to fcc Pb, graphite, O₂ molecules, N₂ molecules, H₂ molecules and orthorhombic S₈.", "Our list of phases has no other structure of this formula, so none was compared.", "The gap in r²SCAN+rVV10 is typically 20 to 30% too narrow, by our tests."], "values": {"formation_energy_eV_per_atom": -0.026, "energy_above_hull_meV_per_atom": 252, "cohesive_energy_eV_per_atom": 5.01, "band_gap_eV": 2.43, "gap_is_direct": false, "least_direct_gap_eV": 2.46, "density_g_per_cm3": 2.2, "volume_Å3_per_atom": 11.52, "magnetic_order": "none", "formation_energy_with_spin_orbit_eV_per_atom": -0.017, "band_gap_with_spin_orbit_eV": 2.41, "least_direct_gap_with_spin_orbit_eV": 2.44, "covalent_groups_of_non_metals_per_formula_unit": {"C13H12N4O": 1, "CNS": 2}, "dimensions_of_bonding": 1, "is_polar": false, "nearest_neighbours_Å": {"N–H": 1.04, "C–H": 1.08, "C–N": 1.18, "C–O": 1.24, "C–C": 1.39, "C–S": 1.62, "Pb–N": 2.39}, "neighbours": {"Pb": "4 N at 2.39 to 2.86 Å, 1 O at 2.50 Å and 1 S at 3.19 Å [1 more N at 3.38 Å]", "C1 and C10": "3 C at 1.39 to 1.48 Å", "C2, C5, C8 and C13": "1 H at 1.08 to 1.09 Å, 1 N at 1.33 to 1.34 Å and 1 C at 1.39 to 1.40 Å (N–C–C 123°)", "C3": "1 N at 1.29 Å and 2 C at 1.47 and 1.49 Å", "C4": "1 O at 1.24 Å, 1 N at 1.35 Å and 1 C at 1.48 Å", "C6 and C14": "1 N at 1.18 Å and 1 S at 1.62 to 1.63 Å (N–C–S 177 to 178°)", "C7, C11, C12 and C15": "1 H at 1.08 Å and 2 C at 1.39 to 1.40 Å (C–C–C 118 to 119°)", "C9": "3 H (2 at 1.09 and 1 at 1.10 Å) and 1 C at 1.49 Å", "O": "1 C at 1.24 Å and 1 Pb at 2.50 Å (C–O–Pb 125°)", "N1 and N5": "2 C at 1.33 to 1.34 Å (118° apart) and 1 Pb at 2.67 to 2.72 Å", "N2": "1 C at 1.29 Å, 1 N at 1.37 Å (C–N–N 118°) and 1 Pb at 2.86 Å", "N3": "1 C at 1.18 Å and 1 Pb at 2.39 Å (C–N–Pb 140°)", "N4": "1 H at 1.04 Å, 1 C at 1.35 Å and 1 N at 1.37 Å (C–N–N 117°)", "N6": "1 C at 1.18 Å", "H1, H2, H3, H4, H6, H7, H8, H9, H10, H11 and H12": "1 C at 1.08 to 1.10 Å", "H5": "1 N at 1.04 Å, facing 1 N at 1.84 Å (N–H···N 166°)", "S1": "1 C at 1.62 Å and 1 Pb at 3.19 Å (C–S–Pb 98°)", "S2": "1 C at 1.63 Å"}, "shortest_distances_of_other_pairs_Å": {"Pb–C": 3.14}, "lowest_mixture_of_other_formulas": [{"formula": "C", "share_of_atoms": 0.342}, {"formula": "C3H6N6", "space_group": "P2_1/c", "share_of_atoms": 0.248, "formation_energy_eV_per_atom": -0.23}, {"formula": "(NH4)2S", "space_group": "Fm-3m", "share_of_atoms": 0.173, "formation_energy_eV_per_atom": -0.377, "structure_is_from": "OQMD"}, {"formula": "NH4CH2O2N", "space_group": "Ibam", "share_of_atoms": 0.149, "formation_energy_eV_per_atom": -0.731, "structure_is_from": "the Materials Project"}, {"formula": "PbS", "space_group": "Fm-3m", "share_of_atoms": 0.054, "formation_energy_eV_per_atom": -0.671, "structure_is_from": "the Materials Project"}, {"formula": "(NH4)2S5", "space_group": "P2_1/c", "share_of_atoms": 0.034, "formation_energy_eV_per_atom": -0.3, "structure_is_from": "the Materials Project"}], "energy_above_that_mixture_meV_per_atom": 252}, "structure": {"cell": {"a": 8.81, "b": 8.954, "c": 10.921, "alpha": 84.27, "beta": 89.14, "gamma": 84.11}, "sites": [["Pb", "2i", 0.1286, 0.288, 0.2104], ["C", "2i", 0.0249, 0.8872, 0.1745], ["C", "2i", 0.0423, 0.167, 0.9247], ["C", "2i", 0.0731, 0.0671, 0.7229], ["C", "2i", 0.1072, 0.7607, 0.5469], ["C", "2i", 0.1579, 0.5896, 0.386], ["C", "2i", 0.1784, 0.4763, 0.8887], ["C", "2i", 0.1818, 0.898, 0.1696], ["C", "2i", 0.1864, 0.8, 0.9739], ["C", "2i", 0.1956, 0.1629, 0.6785], ["C", "2i", 0.2143, 0.6924, 0.4574], ["C", "2i", 0.2638, 0.8527, 0.068], ["C", "2i", 0.3686, 0.7149, 0.4469], ["C", "2i", 0.3916, 0.5374, 0.2957], ["C", "2i", 0.4084, 0.0972, 0.3439], ["C", "2i", 0.4575, 0.6366, 0.3636], ["O", "2i", -0.0051, 0.6949, 0.5831], ["N", "2i", 0.0356, 0.7918, 0.9769], ["N", "2i", 0.0472, 0.9424, 0.6809], ["N", "2i", 0.0768, 0.5165, 0.8199], ["N", "2i", 0.1376, 0.8921, 0.5878], ["N", "2i", 0.2443, 0.5131, 0.3075], ["N", "2i", 0.3316, 0.0627, 0.4291], ["H", "2i", 0.0395, 0.5674, 0.3936], ["H", "2i", 0.1645, 0.1745, 0.926], ["H", "2i", 0.1872, 0.1929, 0.5793], ["H", "2i", 0.1871, 0.2659, 0.7244], ["H", "2i", 0.2175, 0.956, 0.5427], ["H", "2i", 0.2382, 0.9371, 0.2461], ["H", "2i", 0.246, 0.7634, 0.8929], ["H", "2i", 0.308, 0.1002, 0.6955], ["H", "2i", 0.3862, 0.8573, 0.0619], ["H", "2i", 0.4189, 0.7899, 0.5029], ["H", "2i", 0.4221, 0.3502, 0.6474], ["H", "2i", 0.4586, 0.4734, 0.2309], ["S", "2i", 0.3193, 0.4156, 0.9797], ["S", "2i", 0.5062, 0.1472, 0.2215]], "relaxed_in": "r²SCAN+rVV10", "before_relaxation": {"source": "a measured one from the Crystallography Open Database", "space_group": "P-1", "cell": {"a": 8.614, "b": 9.353, "c": 11.195, "alpha": 87.36, "beta": 87.57, "gamma": 82.91}, "sites": [["Pb", "2i", 0.1296, 0.2972, 0.201], ["C", "2i", 0.018, 0.8947, 0.1726], ["C", "2i", 0.0502, 0.1565, 0.9243], ["C", "2i", 0.0822, 0.0525, 0.7246], ["C", "2i", 0.1172, 0.7485, 0.5521], ["C", "2i", 0.1646, 0.5837, 0.3866], ["C", "2i", 0.1781, 0.4634, 0.8991], ["C", "2i", 0.1795, 0.8953, 0.1673], ["C", "2i", 0.1865, 0.7958, 0.9757], ["C", "2i", 0.2045, 0.1424, 0.6771], ["C", "2i", 0.2235, 0.6818, 0.4562], ["C", "2i", 0.2632, 0.8445, 0.0662], ["C", "2i", 0.38, 0.7041, 0.4362], ["C", "2i", 0.3979, 0.5331, 0.2836], ["C", "2i", 0.4004, 0.0896, 0.3418], ["C", "2i", 0.4661, 0.6279, 0.3496], ["O", "2i", 0.0111, 0.6834, 0.5944], ["N", "2i", 0.0311, 0.7952, 0.9784], ["N", "2i", 0.0544, 0.9316, 0.6856], ["N", "2i", 0.0977, 0.5068, 0.8219], ["N", "2i", 0.1443, 0.8774, 0.5888], ["N", "2i", 0.2478, 0.5107, 0.3019], ["N", "2i", 0.3359, 0.04, 0.4216], ["H", "2i", 0.0607, 0.568, 0.4001], ["H", "2i", 0.1581, 0.1572, 0.9214], ["H", "2i", 0.1824, 0.1751, 0.5963], ["H", "2i", 0.2046, 0.2241, 0.7259], ["H", "2i", 0.2143, 0.9242, 0.5537], ["H", "2i", 0.2302, 0.929, 0.2301], ["H", "2i", 0.2445, 0.7612, 0.9088], ["H", "2i", 0.3054, 0.0857, 0.6784], ["H", "2i", 0.3713, 0.8438, 0.0604], ["H", "2i", 0.4245, 0.7691, 0.4805], ["H", "2i", 0.4291, 0.36, 0.6648], ["H", "2i", 0.458, 0.4831, 0.2244], ["S", "2i", 0.3176, 0.4018, 0.9847], ["S", "2i", 0.4861, 0.1534, 0.2217]]}}, "measured": ["Measured at an unlisted temperature: a = 8.614 Å, b = 9.353 Å, c = 11.195 Å, α = 87.36°, β = 87.57° and γ = 82.91° (Mahmoudi et al., CrystEngComm, 2016; COD 7226173). The relaxed volume is 4.6% smaller. In the measured cell, the relaxed fractional coordinates put every atom but H within 0.23 Å of its measured place, and every H within 0.41 Å. A measured place of H is often rough, above all where it was found with X-rays, which hardly see H and put it too near the atom that it is bonded to. One Pb atom's nearest S in the measured crystal lies at 3.05 Å, and in the relaxed one those two lie 3.19 Å apart. One C atom's nearest N in the measured crystal lies at 1.14 Å, and in the relaxed one those two lie 1.18 Å apart. Either the calculation or the measurement may be at fault, since published coordinates are often much less sure than the cell."], "notes_on_the_results": {"notes": ["DFT reaches this structure both by itself and after a learned potential has taken the relaxation's first steps. No distortion of lower symmetry was looked for, except any that an order of spins or orbitals brings, so the crystal may be unstable against one.", "The strongest bonds, judged by their lengths, form chains and separate SCN groups, and the shortest contact between those is N–H at 1.84 Å. Between atoms other than H it is N–N at 2.86 Å.", "No moments survive from a start with parallel spins.", "The band gap is indirect, from the zone-boundary point k = (0, 0.5, 0.5) to the zone-boundary point k = (0.5, 0, 0). The least direct gap lies at the zone-boundary point k = (0.5, 0, 0). Here k is in the reciprocal axes of the conventional cell."]}, "run_times": {"relaxation_and_ground_state": ["The learned potential PET-MAD, first guess at the structure, which DFT may not use (74 atoms): 49 s on 4 vCPUs (AMD EPYC).", "r²SCAN+rVV10 single point, 3 runs (74 atoms): from 9 s (8 k-points) to 21 s (12 k-points, spin-polarised) on 16 vCPUs (AMD EPYC), summing to 50 s.", "r²SCAN+rVV10 relaxation, 5 runs (74 atoms): from 9 s (8 k-points, 2 steps) to 57 s (12 k-points, 16 steps) on 16 vCPUs (AMD EPYC), summing to 2.6 min.", "r²SCAN+rVV10 single point with band energies, 2 runs (74 atoms, 12 k-points): 18 s (bands at 23 k-points) and 25 s (bands at 37 k-points) on 16 vCPUs (AMD EPYC).", "r²SCAN+rVV10+SOC single point with band energies (74 atoms, 8 k-points, bands at 12 k-points): 40 s on 16 vCPUs (AMD EPYC).", "Together these used 80 vCPU-minutes."]}}